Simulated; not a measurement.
{"material": "amorphous SiO₂/largely crystalline HfO₂ with an oxide layer of 75% Sc and 25% La", "family": "dipole layers between amorphous silica and largely crystalline hafnia", "design": {"dopant": "La", "codopant": "Sc", "share": 75}, "added_cations_1e14_per_cm2": {"La": 1.81, "Sc": 5.44}, "method": "Learned potentials made this structure. NEP89 quenched the two films, and PET-MAD relaxed them, and then, with every mass set to 25 u, melted the middle of the stack at 5000 K, held it at 3200 K for 4.5 ps, cooled it to 1400 K in 9 ps and then to 100 K, and relaxed it. r²SCAN at 500 eV (PAW, Γ point, dipole correction) then relaxed it for up to 12 steps, towards 0.12 eV/Å. Atoms tagged 0 stayed where the potentials put them, and those tagged 2 moved as one body. The undoped stacks' and crystalline oxides' values were calculated beforehand in the DFT code, with the same PAW files. A threshold shift is the vacuum step of a blank, which is the same stack with a layer of HfO₂, less this stack's.", "check_against_measurements": "This method missed its check: for six elements, differences between mean shifts were 0.32 V off, where 0.25 was allowed and predicting no change gives 0.44. That supports a large change's direction, and not its size. The other quantities are unchecked. Measured with Sc alone, in other stacks: −0.05 V for a whole film of its oxide, with fixed charge taken out (Adachi et al., ECS Transactions 11(4), 157, 2007).", "limits": "There is no silicon channel, gate metal or fixed charge, and the layer was put at the interface by hand. The potentials have no explicit long-range electrostatics. PET-MAD's energies favour large dipoles more than r²SCAN's do, so it probably exaggerates differences between layers. The slab's free faces can set its gap. The melt's height is fixed by an assumed volume for each oxide, which the added thickness mostly repeats.", "note": "This is one small glass. Its step scatters from glass to glass by 0.6 to 1.2 V, depending on the layer, so only the mean of many is a prediction. A state's shares are as the DFT code divides it among the atoms, and another division would give other shares.", "zero_of_the_shifts": "The blank only adds HfO₂ to HfO₂, which should shift nothing, yet its vacuum step lies 0.26 ± 0.05 V from that of the stack with no layer, for an unknown cause. So the zero of these shifts is unsure by about that much, and those from the blank were mostly more negative than the measured ones.", "threshold_shift_of_all_cells_V": {"mean": -0.344, "standard_error": 0.061, "cells": 128, "mean_from_the_stack_with_no_layer": -0.079}, "r2SCAN": {"vacuum_step_hafnia_less_silica_eV": -1.508, "slab_gap_eV": 4.213, "highest_filled_state_shares": {"O": 0.95, "Si": 0.02, "Hf": 0.01, "Sc": 0.02, "La": 0.0}, "lowest_empty_state_shares": {"O": 0.4, "Si": 0.0, "Hf": 0.59, "Sc": 0.01, "La": 0.0}, "threshold_shift_V": -0.346, "largest_force_left_eV_per_angstrom": 0.115, "dopants": {"La": {"effective_coordination_number": 4.85, "oxygen_bond_angstrom": 2.448, "share_of_its_oxygens_on_Si": 0.64, "share_of_its_oxygens_on_Hf": 0.45}, "Sc": {"effective_coordination_number": 4.92, "oxygen_bond_angstrom": 2.096, "share_of_its_oxygens_on_Si": 0.44, "share_of_its_oxygens_on_Hf": 0.6}}, "Si_O_Si_bridges": 41, "oxygens_on_one_Si": 14, "O_O_bonds": 0}, "structure_from_the_learned_potentials": {"cell_angstrom": [10.5, 10.5, 29.0], "elements": "O O O O O O O O O O Si O O Si O Si O Si Si Si O O Si O Si Si O O O O O O O O O Si Si Si Si O O O O Si Si Si Si O O O O O O Si O Si Si Si O Si Si O O O Si O O O O O O O Hf O O Hf O O O Hf Hf O Hf O Hf Hf Hf Hf O Hf O O Hf O O O Hf Hf Hf O O O O O O O O O O O O Hf Hf O Hf Hf O O O Hf O O Hf O O O O O Hf O O O O O O Hf O O Hf O O O O Hf Sc Sc O O La O O O O O Sc O O Sc Sc O Sc O O La", "tags": "00000010100110011001011100111000000101111111001101010010101110101011111111121122221111221121212211222221111222121122121111112121212212212211222211111111111111111111", "positions_angstrom": [[5.554, 1.892, 6.342], [6.562, 4.452, 5.834], [10.26, 9.547, 7.779], [0.335, 1.472, 8.898], [4.855, 10.169, 7.706], [3.696, 0.195, 5.366], [1.722, 1.299, 12.193], [0.95, 10.071, 5.453], [2.764, 8.367, 10.417], [6.982, 8.707, 7.807], [5.445, 3.518, 6.636], [10.371, 7.11, 17.865], [4.152, 0.303, 11.557], [2.313, 3.588, 6.27], [0.058, 5.784, 8.045], [3.62, 7.13, 9.797], [10.224, 4.003, 14.87], [0.138, 5.9, 6.43], [1.889, 1.726, 8.502], [5.634, 5.846, 11.76], [4.656, 7.613, 8.612], [0.469, 7.138, 10.268], [0.103, 8.194, 13.896], [8.218, 3.934, 9.674], [2.177, 0.62, 5.826], [10.296, 10.442, 9.108], [9.535, 2.973, 11.829], [1.12, 8.282, 12.549], [9.445, 10.345, 12.257], [8.821, 9.131, 5.749], [3.919, 3.954, 6.178], [5.776, 3.847, 8.226], [0.394, 7.495, 6.081], [2.238, 0.575, 7.434], [6.264, 9.827, 5.566], [5.405, 9.838, 11.651], [7.304, 8.705, 6.194], [3.099, 1.536, 11.4], [0.909, 5.818, 9.422], [9.106, 7.616, 13.373], [8.768, 0.027, 9.72], [6.198, 5.304, 10.347], [4.326, 6.675, 11.21], [1.235, 3.339, 15.271], [7.601, 5.665, 6.276], [6.919, 4.729, 9.03], [8.354, 9.921, 11.184], [6.825, 6.781, 12.42], [7.612, 5.646, 7.899], [2.548, 6.004, 9.252], [9.173, 5.46, 5.83], [8.376, 8.28, 10.985], [2.057, 3.175, 7.817], [10.387, 9.056, 6.237], [0.692, 9.764, 10.255], [5.102, 0.3, 6.222], [9.381, 4.188, 10.812], [5.566, 8.991, 8.572], [0.386, 4.504, 10.196], [1.221, 8.413, 10.91], [8.665, 3.335, 14.811], [7.103, 7.134, 5.739], [5.022, 5.059, 13.017], [1.957, 2.213, 5.404], [8.395, 7.019, 12.004], [1.336, 4.87, 5.92], [5.677, 9.273, 10.139], [8.993, 5.632, 11.512], [3.927, 2.796, 11.963], [1.559, 4.235, 16.572], [2.834, 1.662, 9.787], [6.938, 10.402, 11.902], [3.393, 0.273, 15.884], [5.001, 9.776, 19.287], [8.486, 7.159, 19.82], [1.361, 7.323, 22.102], [7.68, 4.372, 14.081], [6.446, 4.705, 17.992], [8.36, 5.957, 23.578], [10.111, 4.658, 23.206], [4.863, 2.074, 22.105], [4.863, 5.954, 23.574], [10.08, 5.707, 19.494], [8.376, 1.83, 19.992], [4.175, 3.333, 13.849], [8.568, 8.335, 17.733], [6.609, 9.907, 23.204], [6.614, 4.661, 23.205], [8.02, 3.484, 16.297], [6.584, 0.621, 19.523], [6.609, 8.434, 21.812], [1.35, 7.141, 19.977], [1.36, 2.072, 22.106], [4.875, 6.78, 19.927], [1.36, 8.763, 23.627], [8.359, 0.705, 23.581], [4.762, 8.437, 17.818], [10.057, 0.503, 19.406], [10.109, 9.908, 23.205], [3.112, 3.184, 21.82], [10.111, 3.184, 21.818], [8.358, 8.764, 23.624], [4.864, 3.514, 23.631], [10.377, 9.677, 17.716], [8.239, 9.88, 19.193], [8.349, 6.745, 16.206], [3.627, 4.22, 18.607], [4.857, 0.705, 23.577], [10.111, 8.434, 21.815], [3.111, 8.435, 21.815], [8.303, 4.61, 19.824], [8.36, 7.322, 22.099], [3.034, 5.844, 19.526], [1.17, 1.717, 15.501], [4.86, 7.322, 22.1], [3.112, 4.658, 23.207], [9.816, 1.768, 17.84], [1.362, 5.953, 23.575], [6.598, 1.937, 18.035], [6.773, 6.033, 19.462], [5.102, 9.682, 16.316], [5.06, 3.956, 15.708], [1.412, 8.464, 18.385], [3.08, 7.191, 17.957], [8.362, 3.515, 23.631], [9.829, 4.566, 17.85], [10.108, 5.905, 21.619], [3.292, 1.75, 17.674], [8.361, 2.072, 22.106], [6.609, 7.649, 18.081], [1.36, 3.512, 23.634], [3.103, 0.656, 21.62], [4.806, 1.746, 20.019], [3.111, 5.907, 21.62], [10.106, 0.656, 21.621], [3.14, 0.586, 19.435], [4.86, 8.762, 23.628], [6.608, 0.656, 21.62], [8.298, 3.216, 18.291], [1.353, 9.844, 19.804], [1.358, 0.704, 23.579], [6.612, 5.906, 21.617], [6.614, 3.185, 21.817], [3.109, 9.91, 23.205], [6.64, 5.228, 15.664], [10.164, 5.822, 16.173], [1.426, 1.831, 19.82], [5.472, 6.991, 15.294], [3.491, 7.446, 13.936], [5.127, 8.858, 12.924], [9.007, 1.769, 14.507], [4.257, 1.516, 14.675], [10.402, 9.593, 14.659], [0.729, 7.026, 14.849], [1.754, 3.247, 18.293], [2.911, 9.731, 17.779], [8.152, 9.667, 16.324], [4.985, 3.175, 17.553], [10.354, 1.455, 12.771], [2.76, 9.225, 14.915], [9.828, 0.445, 15.982], [1.325, 4.654, 19.647], [2.292, 3.795, 14.137], [6.878, 8.664, 14.65]]}, "structure_after_r2SCAN": {"cell_angstrom": [10.5, 10.5, 29.0], "elements": "O O O O O O O O O O Si O O Si O Si O Si Si Si O O Si O Si Si O O O O O O O O O Si Si Si Si O O O O Si Si Si Si O O O O O O Si O Si Si Si O Si Si O O O Si O O O O O O O Hf O O Hf O O O Hf Hf O Hf O Hf Hf Hf Hf O Hf O O Hf O O O Hf Hf Hf O O O O O O O O O O O O Hf Hf O Hf Hf O O O Hf O O Hf O O O O O Hf O O O O O O Hf O O Hf O O O O Hf Sc Sc O O La O O O O O Sc O O Sc Sc O Sc O O La", "tags": "00000010100110011001011100111000000101111111001101010010101110101011111111121122221111221121212211222221111222121122121111112121212212212211222211111111111111111111", "positions_angstrom": [[5.554, 1.892, 6.342], [6.562, 4.452, 5.834], [10.26, 9.547, 7.779], [0.335, 1.472, 8.898], [4.855, 10.169, 7.706], [3.696, 0.195, 5.366], [1.893, 1.495, 12.124], [0.95, 10.071, 5.453], [2.789, 8.423, 10.28], [6.982, 8.707, 7.807], [5.445, 3.518, 6.636], [10.558, 7.295, 17.526], [4.311, 0.486, 11.492], [2.313, 3.588, 6.27], [0.058, 5.784, 8.045], [3.614, 7.13, 9.756], [10.394, 4.2, 14.434], [0.138, 5.9, 6.43], [1.889, 1.726, 8.502], [5.713, 6.048, 11.707], [4.656, 7.613, 8.612], [0.512, 7.148, 10.25], [0.206, 8.34, 13.777], [8.205, 3.93, 9.697], [2.177, 0.62, 5.826], [10.296, 10.442, 9.108], [9.574, 3.051, 11.864], [1.242, 8.361, 12.462], [9.491, 10.491, 12.198], [8.821, 9.131, 5.749], [3.919, 3.954, 6.178], [5.776, 3.847, 8.226], [0.394, 7.495, 6.081], [2.238, 0.575, 7.434], [6.264, 9.827, 5.566], [5.417, 9.874, 11.603], [7.304, 8.705, 6.194], [3.254, 1.705, 11.299], [0.923, 5.814, 9.407], [9.225, 7.73, 13.273], [8.757, 0.098, 9.68], [6.245, 5.41, 10.327], [4.326, 6.73, 11.172], [1.402, 3.57, 14.869], [7.601, 5.665, 6.276], [6.919, 4.729, 9.03], [8.418, 9.985, 11.151], [6.911, 7.009, 12.316], [7.612, 5.646, 7.899], [2.559, 5.989, 9.234], [9.173, 5.46, 5.83], [8.538, 8.363, 10.886], [2.057, 3.175, 7.817], [10.387, 9.056, 6.237], [0.699, 9.797, 10.253], [5.102, 0.3, 6.222], [9.393, 4.226, 10.8], [5.566, 8.991, 8.572], [0.402, 4.505, 10.185], [1.278, 8.439, 10.831], [8.824, 3.567, 14.466], [7.103, 7.134, 5.739], [5.186, 5.346, 13.055], [1.957, 2.213, 5.404], [8.501, 7.122, 11.92], [1.336, 4.87, 5.92], [5.732, 9.291, 10.124], [9.018, 5.701, 11.446], [4.114, 3.013, 11.721], [1.716, 4.436, 16.185], [2.912, 1.684, 9.713], [6.988, 10.314, 11.956], [3.479, 0.541, 15.56], [5.215, 10.081, 18.831], [8.712, 7.443, 19.466], [1.592, 7.628, 21.719], [7.733, 4.513, 13.771], [6.622, 4.92, 17.699], [8.591, 6.263, 23.195], [10.342, 4.963, 22.824], [5.094, 2.379, 21.722], [5.094, 6.26, 23.192], [10.318, 5.97, 19.173], [8.623, 2.129, 19.634], [4.362, 3.525, 13.616], [8.758, 8.541, 17.452], [6.84, 10.212, 22.821], [6.844, 4.967, 22.822], [8.366, 3.984, 15.998], [6.782, 0.832, 19.133], [6.84, 8.739, 21.43], [1.58, 7.442, 19.604], [1.591, 2.377, 21.724], [5.077, 7.034, 19.563], [1.59, 9.068, 23.244], [8.59, 1.01, 23.199], [4.946, 8.607, 17.228], [10.284, 0.764, 19.063], [10.34, 10.214, 22.822], [3.342, 3.489, 21.438], [10.342, 3.489, 21.436], [8.588, 9.069, 23.242], [5.095, 3.82, 23.249], [10.539, 9.886, 17.402], [8.462, 10.15, 18.886], [8.456, 6.896, 16.012], [3.772, 4.476, 18.252], [5.088, 1.01, 23.194], [10.342, 8.739, 21.432], [3.342, 8.74, 21.432], [8.513, 4.918, 19.46], [8.591, 7.627, 21.717], [3.256, 6.126, 19.147], [1.323, 1.94, 15.035], [5.091, 7.628, 21.718], [3.343, 4.963, 22.824], [9.983, 1.968, 17.46], [1.592, 6.259, 23.193], [6.871, 2.162, 17.643], [6.966, 6.328, 19.099], [5.287, 10.085, 15.933], [5.255, 4.091, 15.495], [1.613, 8.708, 17.992], [3.238, 7.406, 17.532], [8.592, 3.82, 23.249], [10.204, 4.66, 17.648], [10.339, 6.211, 21.237], [3.436, 1.98, 17.299], [8.592, 2.377, 21.724], [6.798, 7.981, 17.826], [1.591, 3.817, 23.252], [3.334, 0.962, 21.238], [5.033, 2.076, 19.594], [3.342, 6.212, 21.238], [10.337, 0.961, 21.239], [3.385, 0.816, 19.047], [5.091, 9.068, 23.245], [6.839, 0.962, 21.238], [8.499, 3.478, 17.993], [1.586, 10.114, 19.415], [1.588, 1.009, 23.196], [6.843, 6.212, 21.234], [6.844, 3.49, 21.435], [3.34, 10.215, 22.822], [6.79, 5.392, 15.441], [10.238, 5.904, 15.935], [1.611, 2.11, 19.46], [5.448, 7.403, 15.486], [3.423, 7.448, 13.962], [5.03, 8.896, 12.831], [9.067, 1.964, 14.375], [4.394, 1.69, 14.309], [10.564, 9.773, 14.464], [0.858, 7.178, 14.719], [1.874, 3.557, 17.985], [3.136, 9.952, 17.432], [8.279, 9.876, 16.045], [5.159, 3.343, 17.36], [10.527, 1.536, 12.726], [2.859, 9.339, 14.833], [9.904, 0.645, 15.766], [1.567, 4.952, 19.388], [2.503, 4.096, 13.804], [6.906, 9.015, 14.394]]}, "run_times": ["melt and quench of 2 cells with the learned potential PET-MAD, 64 runs (164 atoms): 1,986 to 5,424 s each on 4 vCPUs (AMD EPYC, Intel Xeon).", "r²SCAN relaxation, 128 runs (164 atoms): 110 to 802 s each on 16 vCPUs (AMD EPYC, Intel Xeon).", "HSE06 single point, 4 runs (164 atoms): 373 to 626 s each on 16 vCPUs (AMD EPYC, Intel Xeon)."]}